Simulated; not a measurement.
{"formula": "SrCu2GeSe4", "space_group": "Ama2", "property": "dielectric response", "method": {"name": "r²SCAN perturbation theory, at 0 K", "program": "dft", "known_error": "In our tests against measurements, in r²SCAN, electronic permittivities over 5, in transition metals' compounds, were typically 16% too high (12 crystals), and static ones under 20 in those compounds were 13% off (10, mostly measured at room temperature)."}, "notes": ["In our tests on crystals that have gaps under 1.5 eV and no Pb or Bi, the electronic permittivity was up to 40% off.", "Our six compounds of Cu had electronic permittivities 15 to 38% too high.", "The indices and the reflectance, at normal incidence, hold well below the gap and above the vibrations, and the polarisability is by Clausius and Mossotti's relation. A single permittivity is a mean over directions, and the single index and the reflectance follow from the mean electronic permittivity. The principal indices are listed lowest first, and the birefringence is their spread.", "Tensors have x along a and y in the plane of a and b, and a Born tensor is that of the atom at its site's listed position, with a row for each direction of the field. An element's sites are numbered in the structure's order.", "The listed frequencies are harmonic, at Γ and transverse, with each degenerate set given once. Stability away from Γ wasn't calculated.", "The static permittivity is for a cell that keeps its shape, so it leaves out any part from a piezoelectric strain.", "The remaining notes are on the crystal's structure and ground state.", "r²SCAN puts Cu's and Ag's filled d levels too high, so such a compound's gap is typically 0.6 to 1.1 eV too narrow, and can close."], "caution": "Some of these results are doubtful; see the notes after them.", "structure": {"cell": {"a": 10.763, "b": 10.816, "c": 6.57}, "sites": [["Sr", "4a", 0, 0, 0], ["Cu", "8c", 0.1301, 0.2189, 0.4054], ["Ge", "4b", 0.25, 0.3536, 0.903], ["Se", "4b", 0.25, 0.0522, 0.2451], ["Se", "4b", 0.25, 0.3934, 0.2587], ["Se", "8c", 0.0765, 0.2471, 0.7589]], "relaxed_in": "r²SCAN", "starting_structure": "a calculated one from the Materials Project"}, "values": {"static_permittivity": 12.2, "electronic_permittivity": 8.22, "ionic_permittivity": 4.0, "refractive_index": 2.87, "principal_refractive_indices": [2.684, 2.924, 2.985], "birefringence": 0.3, "reflectance_below_the_gap": 0.233, "electronic_polarisability_Å3_per_formula_unit": 32.2, "static_permittivity_tensor": [[12.7, 0, 0], [0, 11.5, 0], [0, 0, 12.5]], "electronic_permittivity_tensor": [[8.55, 0, 0], [0, 7.21, 0], [0, 0, 8.91]], "born_charges_e": [{"site": "Sr", "mean": 2.72, "tensor": [[2.8, -0.1, 0], [-0.59, 3.03, 0], [0, 0, 2.34]]}, {"site": "Cu", "mean": 0.82, "tensor": [[1.11, -0.07, -0.18], [-0.03, 0.54, -0.03], [0.05, 0.04, 0.82]]}, {"site": "Ge", "mean": 2.61, "tensor": [[2.4, 0, 0], [0, 2.55, -1.02], [0, 0.36, 2.87]]}, {"site": "Se1", "mean": -1.68, "tensor": [[-1.56, 0, 0], [0, -1.72, 0.43], [0, 0.04, -1.77]]}, {"site": "Se2", "mean": -1.83, "tensor": [[-2.01, 0, 0], [0, -1.37, 0.43], [0, -0.44, -2.12]]}, {"site": "Se3", "mean": -1.73, "tensor": [[-1.93, -0.53, -0.04], [-0.36, -1.78, 0.33], [-0.07, 0.13, -1.47]]}], "infrared_active_frequencies_cm-1": [53, 60, 63, 66, 71, 78, 93, 94, 98, 101, 104, 109, 116, 117, 119, 122, 122, 133, 137, 153, 157, 166, 167, 170, 186, 194, 195, 197, 207, 216, 258, 260, 264, 276, 280], "permittivity_that_each_adds": [0.0, 0.0, 0.01, 0.24, 0.14, 0.02, 0.02, 0.05, 0.04, 0.08, 0.2, 0.44, 0.02, 0.39, 0.33, 0.46, 0.01, 0.24, 0.02, 0.14, 0.2, 0.02, 0.03, 0.01, 0.07, 0.0, 0.0, 0.1, 0.15, 0.02, 0.2, 0.01, 0.16, 0.17, 0.02], "other_optical_frequencies_cm-1": [58, 60, 81, 82, 98, 123, 132, 157, 184, 269], "highest_polar_longitudinal_frequency_cm-1": 284}, "ground_state": {"method": "r²SCAN", "program": "dft", "energy_above_hull_meV_per_atom": 12, "magnetic_order": "none"}, "notes_on_the_results": {"notes": ["The k-mesh may be coarse for the vibrations. It wasn't refined further, since a small error in their forces would change the static permittivity by under 4%.", "The least direct gap is only 1.07 eV in r²SCAN, whose gaps are usually too narrow, so the electronic permittivity and the figures that grow with it may be too large. In our tests r²SCAN's ε∞ was 7% above measurement in GaAs, but 29% in Cu₂O, whose band edge has d states.", "Of the 4.00 that the ions add to the mean permittivity, 0.46 comes from the vibration at 122 cm⁻¹ (kinetic energy 34% Sr, 32% Se and 27% Cu), 0.44 from that at 109 cm⁻¹ (36% Sr, 31% Se and 26% Cu) and 0.39 from that at 117 cm⁻¹ (43% Sr, 32% Se and 22% Cu). The lowest vibration that adds 0.1 or more is at 66 cm⁻¹ (44% Sr, 31% Cu and 24% Se), and adds 0.24. The polar vibrations' mean frequency, weighted by what each adds and taken over inverse squares, is 117 cm⁻¹.", "The lowest optical vibration's kinetic energy is 54% Se, 26% Cu and 20% Ge, and the highest one's 62% Ge and 38% Se."]}, "run_times": {"this_property": ["r²SCAN DFPT Γ-point phonons, permittivity and Born charges with their ground state (16 atoms, 75 k-points, 320-point k-mesh for the density and further k-points of its own for the field's response): 8.2 min on 16 vCPUs (AMD EPYC)."]}}